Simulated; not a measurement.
{"what": "the Si 2p, O 1s and N 1s XPS lines at a defect", "defect": "Si in place of Al", "place": "2.2 Å from the electrode's outer plane at interface 1", "stack": "amorphous Al₂O₃ between TiN(001) electrodes with 5.2 more O per nm²", "series": ["XPS lines: Impurities in place of the oxide's cation at interface 1, in a stack of amorphous Al₂O₃ between TiN(001) electrodes with 5.2 more O per nm², by the element", "XPS lines: Si in place of the oxide's cation at the interface, for amorphous Al₂O₃ between electrodes, by the electrode"], "model": "The clean cell has 312 atoms and an area of 116 Å², with sides of 10.8 and 10.8 Å. It repeats the electrode and the oxide with no vacuum, so it's a shorted capacitor with two interfaces, whose outer planes of metal are 18.9 Å apart. The electrode is 5 atomic planes of rock-salt TiN(001). It has r²SCAN's lattice. The oxide has 6 O atoms beyond its formula for each interface. So thin a glass lies partly in layers along the electrodes. The learned potential PET-MAD melted the oxide and cooled it over 19 ps to its bulk's density, with springs that kept the electrode whole and the layers from mixing. r²SCAN took the lowest of 3 such stacks, tried 14 local disturbances on it (none of the last round lowered it by over 0.06 eV), and relaxed its atoms and period. It is one model, and a real interface has many structures. A barrier comes from a straight line through the oxide's inner potentials, extended towards the metal, though in a glass they can bend. ", "method": "XPS binding energies by ΔSCF in VASP 6.6.1, with plane waves to 420 eV and PAW potentials, in the meta-GGA r²SCAN, the meta-GGA LAK and the GGA PBEsol, each self-consistent. A binding energy is the total energy with one core electron taken from one atom, less the ground state's, with the atoms held. The valence electrons relax about the hole. The hole is spherical and has no spin, and the other core electrons are frozen, so there are no multiplets, spin–orbit splittings, satellites or widths. The structures were relaxed beforehand in our DFT code's r²SCAN. The runs have the one k-point (¼, ¼, 0), 0.2 eV of Gaussian smearing and no spin. The electron goes to the Fermi level, so the cell stays neutral. The hole's periodic images are removed by this study's own model of a Gaussian charge between grounded plates, with the oxide's calculated optical permittivity. The metal's electrons screen the hole, partly on its own atom, whose gain is counted in the bands within about 1 eV of the Fermi level. Holes are made only in the metal and within about 5.5 Å of it, since in so small a cell a further one and its images can pull the oxide's conduction band down to the Fermi level. The defect has the lowest form that a search found near its site, from starts that were built by rule or proposed by learned potentials. It's named as it was built, and its bonds show what it became. Only a few of the added and near atoms have a hole. Most near ones were picked for a bond to an added atom or for the largest change of their potential in our DFT code, so they aren't typical. The Fermi level sets its charge. Its own images are removed by that model too, with the static permittivity and a charge that is fitted to the far atoms' levels. The PAW files are Al_GW, N, O, Si_GW and Ti_sv. Where mixing didn't settle, a run went on by direct minimisation, and any error from FEXCP is that first try's.", "known_errors": "Against measurements, this study's HSE06 values (r²SCAN's at metals) were off on average by 0.32 eV (28.4%) in 55 shifts of atoms at interfaces or defects (with the right sign in 50 of the 51 of 0.3 eV or more), 0.33 eV (12.1%) in 16 shifts between layers (with the right sign in 16 of the 16 of 0.3 eV or more) and 0.42 eV (42% of a typical shift of 1 eV) in 38 lines counted from another element's or from a metal's Fermi level. Our marks are 25% with nine right signs in ten for each of the first two groups, and 0.5 eV for the third. By those, the first misses. Without GeO₂'s values, whose miss led us to change Ge's PAW file, the first group was 0.29 eV (26.6%) off, and the first misses. 49 more measured values have no calculated one. A measured peak's assignment to a bonding is itself often inferred, and some were measured on another shell, as Ga's and Ge's 3d. Of the shifts in the first two groups, Si's 36 were 0.20 eV (10.8%) off; O's 12 were 0.50 eV (32.1%) off. As a test of the frozen core, HSE06's shifts between gas molecules were set against all-electron ΔSCF in PySCF: Si 2p was, on average over 5 shifts, 0.26 eV (12%) too large; O 1s was, on average over 15 shifts, 0.02 eV (1%) off; N 1s was, on average over 5 shifts, 0.07 eV (2%) off. The oxide's binding energies include this model's interface dipole, and are probably too high: against 18 measurements, such stacks' barriers for electrons in our DFT code's HSE06 were 0.8 eV off on average (25%) with oxidised interfaces and 1.3 eV (42%) with stoichiometric ones, mostly too low. In r²SCAN, in two stacks on Ru, a 4 × 4 mesh of k-points lowered the metal's line by 0.12 to 0.13 eV, which can be most of a metal atom's shift, and six of the oxide's by up to 0.06 eV (6% of a shift of 1 eV). In four stacks, twice the area moved eight of the oxide's lines by −0.07 to +0.12 eV. It raised most those whose hole draws part of an electron into the oxide, as happens where the barrier is low. ", "conventions": "A shift is positive where the binding energy is higher, and counts from a layer's mean line in the clean stack: O 1s from that of the amorphous Al₂O₃ and N 1s from that of the electrode. A mean line is that of the layer's regular inner atoms, with their mean initial state and the mean screening of up to three of them. In the oxide they are those 3 to 5.5 Å from the metal, which screens them more than it would a thick film, and so unevenly that this zero is uncertain by a few tenths of an eV. A shift's initial-state part is that of the core's Kohn–Sham level in the ground state, and its final-state part is the rest, which comes from how the hole is screened. Each binding energy is calculated as a difference from the same line in a gas, and put on an absolute scale by the measured Si 2p at 107.3 eV in SiH₄ (as given in Ozaki, arXiv:1607.05544, 2016), O 1s at 539.9 eV in H₂O (as given in Huang, J. Chem. Theory Comput., 20, 7990, 2024) and N 1s at 405.56 eV in NH₃ (as given in Huang, J. Chem. Theory Comput., 20, 7990, 2024). A shift uses no measured value. Bader charges are our DFT code's, in r²SCAN, without the hole. Atoms keep their numbers in the clean stack. A depth counts from the plane that divides two layers, which an interface's own atoms can lie on either side of. Added atoms follow the last. A change is an atom's binding energy with the defect, less its own in the clean stack. Places in Å count from the defect's centre, with z across the layers.", "mean_lines_of_the_clean_stack": [{"line": "N 1s", "layer": "electrode", "inner_atoms": 13, "of_which_a_hole_counts_in_the_mean": 1, "shift_eV": "the zero", "N 1s binding energy from the Fermi level, eV": {"r²SCAN": 397.29, "LAK": 397.24, "PBEsol": 397.5}, "standard_deviation_of_their_initial_state_shifts_in_PBEsol_eV": 0.02}, {"line": "O 1s", "layer": "amorphous Al₂O₃", "inner_atoms": 29, "of_which_a_hole_counts_in_the_mean": 3, "shift_eV": "the zero", "O 1s binding energy from the Fermi level, eV": {"r²SCAN": 530.75, "LAK": 530.79, "PBEsol": 530.82}, "standard_deviation_of_their_initial_state_shifts_in_PBEsol_eV": 0.58, "part of the line that is screening by the other layers, in the continuum model, eV": -0.48}], "the_same_atoms_in_the_clean_stack": [{"atom": "O150", "place": "3.9 Å into the amorphous Al₂O₃ from the electrode's outer plane at interface 1", "bonds_angstrom": {"Al175": 1.841, "Al212": 1.902, "Al224": 1.912}, "bond_angles_degrees": [95, 105, 127], "bader_charge": -1.69, "O 1s shift, eV": {"r²SCAN": -0.71, "LAK": -0.72, "PBEsol": -0.68}, "parts_of_PBEsol's_shift_eV": {"initial_state": -0.38, "final_state": -0.3}, "O 1s binding energy from the Fermi level, eV": {"r²SCAN": 530.05, "LAK": 530.07, "PBEsol": 530.15}, "its_gain_of_electrons_with_the_hole_in_r²SCAN": 0.0}, {"atom": "N113", "place": "in the electrode's outer plane at interface 1", "bonds_angstrom": {"Ti95": 2.046, "Ti117": 2.137, "Ti124": 2.17, "Ti118": 2.173, "Ti125": 2.205, "Al175": 2.339}, "bader_charge": -1.77, "N 1s shift, eV": {"r²SCAN": -0.87, "LAK": -0.9, "PBEsol": -0.82}, "parts_of_PBEsol's_shift_eV": {"initial_state": -0.74, "final_state": -0.08}, "N 1s binding energy from the Fermi level, eV": {"r²SCAN": 396.42, "LAK": 396.34, "PBEsol": 396.68}}], "with_the_defect": [{"place": "2.2 Å into the amorphous Al₂O₃ from the electrode's outer plane at interface 1", "new_bonds_angstrom": {"O150–Si313": 1.71, "O233–Si313": 1.77, "O255–Si313": 1.83, "O272–Si313": 1.77, "O302–Si313": 1.84}, "atoms_with_a_hole": [{"atom": "Si313", "which": "added", "place": "2.2 Å into the amorphous Al₂O₃ from the electrode's outer plane at interface 1", "bonds_angstrom": {"O150": 1.714, "O272": 1.771, "O233": 1.772, "O255": 1.829, "O302": 1.84}, "bader_charge": 3.28, "Si 2p binding energy from the Fermi level, eV": {"r²SCAN": 102.86, "LAK": 103.03, "PBEsol": 102.58}, "its_gain_of_electrons_with_the_hole_in_r²SCAN": 0.03}, {"atom": "O150", "which": "bonded to the added Si", "place": "3.8 Å into the amorphous Al₂O₃ from the electrode's outer plane at interface 1", "bonds_angstrom": {"Si313": 1.714, "Al212": 1.997, "Al224": 2.002}, "bond_angles_degrees": [94, 106, 122], "bader_charge": -1.68, "O 1s shift, eV": {"r²SCAN": -0.04, "LAK": -0.04, "PBEsol": -0.07}, "parts_of_PBEsol's_shift_eV": {"initial_state": 0.22, "final_state": -0.29}, "O 1s binding energy from the Fermi level, eV": {"r²SCAN": 530.71, "LAK": 530.75, "PBEsol": 530.76}, "its_gain_of_electrons_with_the_hole_in_r²SCAN": 0.0, "change_eV": {"r²SCAN": 0.66, "LAK": 0.68, "PBEsol": 0.61}, "parts_of_PBEsol's_change_eV": {"initial_state": 0.6, "final_state": 0.01}}, {"atom": "N113", "which": "2.3 Å from the defect's centre", "place": "in the electrode's outer plane at interface 1", "bonds_angstrom": {"Ti95": 2.042, "Ti117": 2.128, "Ti118": 2.157, "Ti124": 2.174, "Ti125": 2.2}, "bader_charge": -1.75, "N 1s shift, eV": {"r²SCAN": -0.81, "LAK": -0.84, "PBEsol": -0.76}, "parts_of_PBEsol's_shift_eV": {"initial_state": -0.68, "final_state": -0.08}, "N 1s binding energy from the Fermi level, eV": {"r²SCAN": 396.48, "LAK": 396.4, "PBEsol": 396.74}, "change_eV": {"r²SCAN": 0.05, "LAK": 0.06, "PBEsol": 0.06}, "parts_of_PBEsol's_change_eV": {"initial_state": 0.06, "final_state": 0.0}}], "near_atoms_angstrom": {"Si313": [0.0, 0.0, 0.0], "O150": [-0.27, -0.51, 1.61], "O272": [-0.39, 1.7, -0.28], "O233": [0.39, -1.69, -0.36], "O255": [-1.79, -0.2, -0.29], "O302": [1.79, 0.37, -0.23], "N113": [0.08, 0.05, -2.31], "Al212": [0.66, -2.26, 1.38], "Al169": [-2.32, 1.76, -0.07], "Al224": [-2.25, -0.41, 1.88], "Ti125": [-2.07, -0.44, -2.21], "Ti124": [0.51, -2.07, -2.21], "Ti118": [-0.26, 2.18, -2.16], "Ti117": [2.16, 0.47, -2.2], "O164": [-2.27, 1.49, 1.68], "O207": [2.36, -1.48, 1.63], "Al277": [3.23, -0.25, 0.69]}, "PBEsol's initial-state changes of the near atoms' lines, with no hole, eV": {"O150 1s": 0.6, "O272 1s": 0.27, "O233 1s": 0.23, "O255 1s": 0.24, "O302 1s": 0.25, "N113 1s": 0.06, "Al212 2p": 0.26, "Al169 2p": 0.15, "Al224 2p": 0.22, "Ti125 2p": -0.03, "Ti124 2p": 0.04, "Ti118 2p": 0.1, "Ti117 2p": -0.02, "O164 1s": 0.12, "O207 1s": 0.11, "Al277 2p": 0.23}}], "agreement_of_the_functionals_on_the_changes": {"margin": 0.1, "all methods": {"on_each_atom's_sign": {"agree": 1, "disagree": 0, "too_close_to_tell": 1}, "on_each_pair's_order": {"agree": 1, "disagree": 0}}, "LAK against r²SCAN": {"on_each_atom's_sign": {"agree": 1, "disagree": 0, "too_close_to_tell": 1}, "on_each_pair's_order": {"agree": 1, "disagree": 0}, "mean_difference": 0.015, "mean_absolute_difference_as_percent_of_the_mean_size": 4.2, "mean_absolute_difference_in_changes_between_atoms_as_percent_of_their_mean_size": 1.6}, "PBEsol against r²SCAN": {"on_each_atom's_sign": {"agree": 1, "disagree": 0, "too_close_to_tell": 1}, "on_each_pair's_order": {"agree": 1, "disagree": 0}, "mean_difference": -0.02, "mean_absolute_difference_as_percent_of_the_mean_size": 8.5, "mean_absolute_difference_in_changes_between_atoms_as_percent_of_their_mean_size": 9.8}}, "median minutes for one hole on 32 CPUs, with each functional starting from the last one's orbitals": {"PBEsol": 8.7, "r²SCAN": 7.4, "LAK": 4.6}, "run_times": ["single points of the ground state in VASP, in PBEsol, then r²SCAN, then LAK, 2 runs (312 atoms): 1,322 to 2,307 s each on 32 vCPUs (AMD EPYC).", "single points with a core hole in VASP, in PBEsol, then r²SCAN, then LAK, 9 runs (312 atoms): 945 to 1,601 s each on 32 vCPUs (AMD EPYC, Intel Xeon)."]}